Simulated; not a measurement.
{"formula": "Na3Am2(BO3)3", "space_group": "Amm2", "property": "magnetic ground state among collinear orders", "method": {"name": "r²SCAN", "program": "dft", "known_error": "On compounds of Ce, Yb and the actinides in our tests, it told rightly whether a magnet has a net moment or is an antiferromagnet in 29 of 41, and gave moments to 30 of 43 that have no magnetic order."}, "notes": ["The moments are spins alone, and a site's is that within a sphere whose radius is about 0.4 of its atom's shortest bond.", "The values with spin–orbit coupling rest on a further run, with no atom moved and the spins started along c. All the others leave it out.", "Nearly all the compounds of Am from which the hull is built are copies of like elements' compounds, so a missing competing phase is likelier than usual.", "A partly filled 5f shell has several states in r²SCAN, and a calculation can end in one that is up to 0.1 eV per atom above the lowest, with another gap and another ranking of the magnetic orders. In our tests against measurement, r²SCAN bound trivalent americium too weakly, by about 0.8 eV for each Am atom, and tetravalent by 0.4. So it can make americium divalent where it really isn't.", "The moments on americium are the spins alone, without the orbital moment. In trivalent americium, the usual kind, the orbital moment cancels the spin, so americium may really have no moment.", "r²SCAN puts the filled 5f levels of americium too high and the empty ones too low, so the real gap may be much wider than r²SCAN's, as it was by 1.5 to 2 eV in our tests of three dioxides.", "The ground state's two gaps alone don't show whether spin–orbit coupling has inverted the bands.", "With spin–orbit coupling a gap in r²SCAN is usually too narrow, unless the bands are inverted, so it needn't be nearer the real one than the gap without."], "caution": "Some of these results are doubtful; see the notes after them.", "values": {"magnetic_order": "antiferromagnetic", "kind_of_order_is_decided_in_this_method": true, "net_moment_μB_per_formula_unit": 0.0, "site_moments_μB": {"Am": [5.5, -5.5]}, "with_spin_orbit": {"sizes_of_spin_moments_μB": {"Am": 5.32}, "net_spin_moment_μB_per_formula_unit": 0.07}, "without_it_on_the_same_k_points": {"sizes_of_spin_moments_μB": {"Am": 5.5}, "net_spin_moment_μB_per_formula_unit": 0.0}, "list_of_orders": [{"order": "spins opposed in all of the Am–Am pairs at 3.63 Å, all at 4.83 Å and all at 5.08 Å", "energy_meV_per_magnetic_atom": -5.8}, {"order": "the ground state's order (spins opposed in all of the Am–Am pairs at 3.63 Å, all at 4.83 Å and none at 5.08 Å)", "energy_meV_per_magnetic_atom": -5.8}, {"order": "spins opposed in all of the Am–Am pairs at 3.63 Å, none at 4.83 Å and all at 5.08 Å", "energy_meV_per_magnetic_atom": -5.3}, {"order": "spins opposed in all of the Am–Am pairs at 3.63 Å, none at 4.83 Å and none at 5.08 Å", "energy_meV_per_magnetic_atom": -5.2}, {"order": "parallel spins", "energy_meV_per_magnetic_atom": 0}]}, "structure": {"cell": {"a": 5.081, "b": 11.242, "c": 7.08}, "sites": [["Na", "2a", 0, 0, 0], ["Na", "2a", 0, 0, 0.4215], ["Na", "2b", 0.5, 0, 0.6747], ["Am", "4e", 0.5, 0.2147, 0.3065], ["B", "2b", 0.5, 0, 0.0855], ["B", "4d", 0, 0.2186, 0.6288], ["O", "2b", 0.5, 0, 0.2811], ["O", "4d", 0, 0.1708, 0.2107], ["O", "4e", 0.5, 0.1052, 0.9887], ["O", "8f", 0.2361, 0.1614, 0.595]], "relaxed_in": "r²SCAN", "starting_structure": "a guess, made by putting other elements into another crystal's structure, with its cell estimated from like compounds, by learned potentials and a fit to DFT's volumes"}, "ground_state": {"method": "r²SCAN", "program": "dft", "energy_above_hull_meV_per_atom": 14}, "notes_on_the_results": {"notes": ["By their coarse meshes of k-points, the list's energies can be several meV off.", "Spins are opposed in all of the Am–Am pairs at 3.63 Å and in all at 4.83 Å. The spins form alternating (011) layers, 2.6 to 3.4 Å apart. The pairs that O bridges at over 140° are Am–O–Am at 4.83 Å (172°), all opposed; and Am–O–Am at 5.08 Å (143°), all parallel.", "This is the lowest state found from ten collinear starts. The list's distances and energies, per Am, are from rougher runs with fewer k-points, on the structure relaxed from parallel spins. With the full k-points, and relaxed only where that promised a gain, this state lies 5.7 meV per Am below parallel spins. Relaxing this order promised next to no gain, so its structure is the one to which the parallel start relaxed. The order that is lowest in the list has no final run to set against this one, so the pattern of the opposed spins is in doubt. The list leaves out further states, from −2.6 up."]}}